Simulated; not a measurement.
{"fragment": "Al(N(CH3)2)3I", "formula": "AlC6H18N3I", "face": "γ-TiAl(110)", "about": "Part of a network of reactions for the thermal atomic layer deposition of TiAl on itself. The slab was cut from the crystal at rev-vdW-DF2's lattice (a = 2.808, c = 4.064 Å), and is 8.4 Å thick, with its lowest 57% of atoms held and Al outermost. Its indices are those of the usual four-atom cell, whose a is √2 times that one. In rev-vdW-DF2 it had the lowest surface energy, by only 1 to 3%, of 8 endings of 5 low-index faces that aren't polar, each in its smallest cell, at chemical potentials midway between those of the film's equilibria with its two neighbouring solids. In rev-vdW-DF2's tests of this slab with Cl, CO and an adatom, a finer k-mesh than the energies' moved an energy of adsorption by up to 0.02 eV (1.3%), a wider cell (where the site was the same) by 0.02 eV (1.4%), and more held layers by 0.09 eV (6.0%), where the percentages are of those energies' mean size. The film is taken to be this form of the crystal, though it may grow in another, or be amorphous. The clean slab has no moment in rev-vdW-DF2, but r²SCAN+rVV10 has a magnetic state that is 5 meV an atom lower, which isn't used.", "method": "Plane-wave PAW DFT. rev-vdW-DF2 made the structures and vibrations, from starts that learned potentials proposed, and r²SCAN+rVV10, optB88-vdW and RPBE are single points on those structures. optB88-vdW is close kin to rev-vdW-DF2, so their agreement shows little, and RPBE has no dispersion, so it binds large fragments too weakly. A star marks what is adsorbed. Each fragment is alone in its cell on a clean face, where a film that grows is crowded and rough. Energies are electronic, with no zero-point energy unless they say so. The slab is Al64Ti48, with its lowest 64 atoms held, in a cell of 1.83 nm² by 27.5 Å, with a dipole correction. Its k-mesh is 2×2 shifted for structures and 2×2 shifted for energies, which are extrapolated from a Gaussian smearing of 0.2 eV. Each energy had a search for lower electronic states. rev-vdW-DF2's also tested for a magnet, and the other methods have spin only where it found one. Free molecules and solids were relaxed in rev-vdW-DF2 too, in cells and meshes of their own, and each method has one cutoff for them and the slab. Atoms count as bonded within 1.22 times the sum of their covalent radii plus 0.1 Å, and hollows of different stacking aren't told apart. Wavenumbers are with the slab held still, so by the reduced mass the stretch of a bond to one of its atoms is too low, by up to about half where that atom is much the lighter.", "search": "The learned potential PET-MAD relaxed 112 starts, which were made by docking it at random sites. It then tried 96 changes to the lowest. Another learned potential relaxed 144 more starts. DFT relaxed 4 of the proposed structures.", "known_errors": ["Against 9 binding energies of H, O and small molecules on Ru, Rh and Ir, derived from measurements, the mean absolute error was 0.33 eV (29% of the mean size) in rev-vdW-DF2, 0.49 (43%) in r²SCAN+rVV10, 0.33 (29%) in optB88-vdW and 0.29 (25%) in RPBE. In rev-vdW-DF2, all of them were too strong. RPBE's error is mostly that of NH₃ and two alkanes, which it binds too weakly or not at all. In rev-vdW-DF2, 7 differences between them of over 0.2 eV (0.61 on average) were 25% off, and 100% had the right sign. So rev-vdW-DF2 missed our pass mark (0.2 eV and 25%, with differences under 50% off and 85% right in sign). Trends between faces are barely tested. No measured case had a halogen, a precursor or a large ligand, or was on Mo or a compound.", "In all 26 whole reactions that were checked against tabulated enthalpies (of metal halides, carbonyls and RuO₄), all four methods put the way from the gaseous precursor to the film too far uphill, by a mean 1.6 to 1.9 eV a molecule (47% to 57% of the mean size). Their spread doesn't show this error, and how it's shared among the steps is unknown.", "A random 75 early fragments were searched again, about three times as hard and from another seed. In rev-vdW-DF2 that found a state over 0.1 eV lower (3% of a mean formation energy) in 6 of them, by at most 0.8 eV. The larger ones among them had had about 50 to 65 starts on PET-MAD, where later ones have 112."], "first_starts_that_became_something_else_on_PET-MAD": {"Al(N(CH3)2)3* + I*": 23, "Al(N(CH3)2)2I* + N(CH3)2*": 3}, "formation_energy_eV": {"reaction": "Al(solid) + 6 CH4(g) + 3 NH3(g) + HI(g) → Al(N(CH3)2)3I* + 8 H2(g)", "rev-vdW-DF2": 0.96, "r²SCAN+rVV10": 1.46, "optB88-vdW": 0.43, "RPBE": 4.6, "range": "4.17 eV, 224% of their mean size (1.03 eV without RPBE)", "signs": "agree"}, "in_rev-vdW-DF2": {"bonded": "Al to 1 Al; N to 1 Al (×3)", "bonds_to_the_slab_Å": {"Al1–Al(s)": [3.1], "N6–Al(s)": [2.06], "N15–Al(s)": [2.08], "N24–Al(s)": [2.1]}, "own_bonds_Å": {"Al1–N6": 1.93, "C2–N6": 1.49, "N6–C7": 1.49, "Al1–N15": 1.98, "C11–N15": 1.5, "N15–C16": 1.49, "Al1–N24": 2.01, "C20–N24": 1.5, "N24–C25": 1.5, "Al1–I29": 2.61}, "bader_charge_e": -1.15, "bader_charges_e": {"Al1": 2.32, "C2": 0.26, "N6": -1.51, "C7": 0.27, "C11": 0.26, "N15": -1.49, "C16": 0.27, "C20": 0.26, "N24": -1.47, "C25": 0.26, "I29": -0.71}, "work_function_eV": {"clean": 4.27, "with_it": 4.09}, "largest_move_of_a_slab_atom_Å": 0.48, "poses_and_their_eV_above_it_on_the_structures_mesh": [["Al to 1 Al; N to 1 Al (×3)", 0.0], ["N to 1 Al (×2)", 0.23]], "structure_Å": "Al1 0.00 0.00 2.74; C2 1.61 -2.32 2.72; H3 2.41 -1.80 2.19; H4 1.72 -2.18 3.81; H5 1.71 -3.40 2.51; N6 0.28 -1.85 2.26; C7 -0.72 -2.81 2.81; H8 -0.38 -3.83 2.60; H9 -0.84 -2.68 3.90; H10 -1.69 -2.69 2.31; C11 -2.91 -0.34 3.06; H12 -3.90 0.09 2.85; H13 -2.93 -1.39 2.74; H14 -2.73 -0.30 4.15; N15 -1.88 0.44 2.31; C16 -2.14 1.86 2.68; H17 -1.93 2.02 3.76; H18 -1.53 2.54 2.07; H19 -3.19 2.12 2.48; C20 2.83 0.76 3.10; H21 3.22 -0.18 2.70; H22 2.64 0.64 4.18; H23 3.60 1.53 2.96; N24 1.59 1.18 2.38; C25 1.31 2.55 2.89; H26 0.41 2.98 2.43; H27 2.16 3.22 2.65; H28 1.16 2.53 3.99; I29 -0.02 0.01 5.35; Al(s) 0.07 -1.78 0.21; Al(s) -2.20 0.05 0.29; Al(s) 2.08 1.27 0.34"}, "run_times": ["a search for a fragment's poses with the learned potential PET-MAD (141 atoms): 1,510 s on 16 vCPUs (AMD EPYC).", "relaxations with a learned potential, and not DFT (141 atoms): 43 s on one shared H100.", "rev-vdW-DF2 relaxation of a slab, 5 runs (112 to 141 atoms): 58 to 829 s each on 16 vCPUs (AMD EPYC, Intel Xeon).", "rev-vdW-DF2 single point on a slab, with a search for lower electronic states, 3 runs (112 to 141 atoms): 32 to 528 s each on 16 vCPUs (AMD EPYC).", "r²SCAN+rVV10 single point on a slab, with a search for lower electronic states, 2 runs (112 to 141 atoms): 96 to 206 s each on 16 vCPUs (AMD EPYC).", "optB88-vdW single point on a slab, with a search for lower electronic states, 2 runs (112 to 141 atoms): 53 to 59 s each on 16 vCPUs (AMD EPYC).", "RPBE single point on a slab, with a search for lower electronic states, 2 runs (112 to 141 atoms): 35 to 107 s each on 16 vCPUs (AMD EPYC, Intel Xeon).", "rev-vdW-DF2 force constants of an adsorbate by finite differences in the DFT code, 5 runs (141 atoms): 1,019 to 4,732 s each on 16 vCPUs (AMD EPYC, Intel Xeon)."]}